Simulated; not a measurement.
{"formula": "Ca3Ni2PdPt6", "space_group": "R-3m", "property": "electric field gradients and quadrupole couplings", "method": {"name": "r²SCAN", "program": "our DFT code", "known_error": "These runs use our DFT code's usual PAW data, as the ground state did."}, "notes": ["The gradients are for atoms at rest. Vzz is the tensor's principal value of largest size. A coupling is the size of eQVzz/h, for the isotope's tabulated quadrupole moment Q (Stone, IAEA, INDC(NDS)-0833, 2021). A site's number counts its element's sites in the structure's order.", "Spin–orbit coupling is left out, which can move the gradients at and beside Pt. In our tests it moved some heavy elements' by next to nothing, and Bi's in Bi₂Se₃ by over half.", "We haven't compared a gradient at Pt with measurement, so the known error doesn't cover it.", "The gradients are those of the magnetic state, whose order, uneven filling of the orbitals or slight distortion can give a site a gradient or an asymmetry that the structure's symmetry forbids. Where it makes a site's atoms differ, the largest is given. An NQR line leaves out the hyperfine field of that order, which would split it.", "The remaining notes are on the crystal's structure and ground state.", "r²SCAN can give a metal moments that are too large, or that the real one lacks, and can choose the wrong order."], "caution": "Some of these results are doubtful; see the notes after them.", "values": {"sites": {"Ca1": {"Vzz_1e21_V_per_m2": 1.84, "asymmetry": 0.0, "isotope": "43Ca", "quadrupole_coupling_size_MHz": 1.82, "highest_NQR_line_MHz": 0.389}, "Ca2": {"Vzz_1e21_V_per_m2": 0.26, "asymmetry": 0.0, "isotope": "43Ca", "quadrupole_coupling_size_MHz": 0.254, "highest_NQR_line_MHz": 0.054}, "Ni": {"Vzz_1e21_V_per_m2": 2.23, "asymmetry": 0.0, "isotope": "61Ni", "quadrupole_coupling_size_MHz": 8.72, "highest_NQR_line_MHz": 4.36}, "Pd": {"Vzz_1e21_V_per_m2": -11.0, "asymmetry": 0.0, "isotope": "105Pd", "quadrupole_coupling_size_MHz": 176, "highest_NQR_line_MHz": 52.8}, "Pt": {"Vzz_1e21_V_per_m2": -23.7, "asymmetry": 0.26, "Vzz_axis": "at 43° to its shortest bond (to Ni)"}}}, "structure": {"cell": {"a": 5.357, "c": 25.433}, "sites": [["Ca", "3a", 0, 0, 0], ["Ca", "6c", 0, 0, 0.1399], ["Ni", "6c", 0, 0, 0.3329], ["Pd", "3b", 0, 0, 0.5], ["Pt", "18h", 0.1657, 0.8343, 0.2543]], "relaxed_in": "r²SCAN", "starting_structure": "a calculated one from the Open Quantum Materials Database"}, "ground_state": {"method": "r²SCAN", "program": "our DFT code", "energy_above_hull_meV_per_atom": 30, "magnetic_order": "antiferromagnetic"}, "notes_on_the_results": {"notes": ["By Löwdin's projections in our DFT code, Pt's d orbitals hold 9.04 electrons, and dxy + dx²−y² − (dxz + dyz)/2 − dz² is +0.18, with z along the axis of Vzz. These counts move charge from anions to cations, so they compare only between sites with like neighbours, and to about 0.03 electron. A positive imbalance makes Vzz more positive, but uneven p orbitals, which aren't counted, often outweigh it.", "The gradient at Pd and Pt is what is left of large parts that cancel. In our repeats of gradients over 0.3 × 10²¹ V/m² that passed our other checks, our DFT code's and VASP's sizes differed by over a quarter at 3 of 36 sites of Pd.", "The gradient at Ni is less sure than the known error says. In our repeats of gradients over 0.3 × 10²¹ V/m² that passed our other checks, our DFT code's and VASP's sizes differed by over a quarter at 17 of 48 sites of Ni, against 4% of the sites of most other elements.", "At Ca1, Ca2, Ni and Pd, a coarser mesh of k-points may change the gradient by up to a quarter, or by 0.04 × 10²¹ V/m² where it is small."]}, "run_times": {"this_property": ["Our DFT code, r²SCAN single point with electric field gradients (24 atoms, 432 k-points, spin-polarised): 5.7 min on 16 vCPUs (Intel Xeon).", "Our DFT code, r²SCAN single point with electric field gradients on a coarser k-mesh as a check (24 atoms, 256 k-points, spin-polarised): 3.0 min on 16 vCPUs (Intel Xeon).", "Our DFT code, r²SCAN single point (24 atoms, 256 k-points, spin-polarised): 77 s on 16 vCPUs (AMD EPYC).", "Together these used 2.7 vCPU-hours."]}}